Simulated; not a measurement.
{"formula": "CaSi2O5", "space_group": "C2/c", "property": "band gap under pressure", "method": {"name": "r²SCAN, from cells of slightly less and more volume with the shape and atoms relaxed, at 0 K", "program": "dft", "known_error": "In our tests of r²SCAN on nine mostly stiff crystals without moments, the gap's dE/d ln V was on average 1.0 eV from the measured one and its dE/dP 7 meV per GPa, though a soft crystal's error per GPa can be many times that."}, "notes": ["The remaining notes are on the crystal's structure and ground state.", "The gap in r²SCAN is typically 20 to 30% too narrow, by our tests."], "structure": {"cell": {"a": 6.355, "b": 8.393, "c": 6.561, "beta": 113.35}, "sites": [["Ca", "4e", 0, 0.3286, 0.25], ["Si", "4a", 0, 0, 0], ["Si", "4e", 0, 0.6858, 0.25], ["O", "4e", 0, 0.0593, 0.25], ["O", "8f", 0.0958, 0.2003, 0.6037], ["O", "8f", 0.1977, 0.4332, 0.9129]], "relaxed_in": "r²SCAN", "starting_structure": "a guess, made by putting other elements into another crystal's structure, and relaxing or resizing it with learned potentials"}, "values": {"gap_slope_with_pressure_meV_per_GPa": 56.5, "gap_slope_with_log_volume_eV": -9.88, "least_direct_gap_slope_with_log_volume_eV": -9.2, "hydrostatic_bulk_modulus_GPa": 175}, "measured": ["The measured bulk modulus is 178.2 GPa, by high-pressure x-ray diffraction, on a single crystal (Angel et al., American Mineralogist, 1999).", "A bulk modulus that is fitted to volumes under pressure depends on how fast the fit lets it rise with pressure, and can be off by several per cent. At room temperature it also tends to lie below its value at 0 K.", "Measured: bulk modulus 178.2 GPa (titanite A2/a, isothermal, A2/a phase stable above about 0.2 GPa, K' fixed at 4, high-pressure X-ray diffraction)."], "ground_state": {"method": "r²SCAN", "program": "dft", "energy_above_hull_meV_per_atom": 61, "band_gap_eV": 5.84, "magnetic_order": "none"}, "notes_on_the_results": {"notes": ["With 2% less and more volume (steps of 0.02 in ln V), and the shape and atoms relaxed, the pressure changes by +3.63 and −3.36 GPa, which is a bulk modulus of 175 GPa. Each 1% of volume changes a by 0.51%, b by 0.24% and c by 0.38%, and the angles too.", "The r²SCAN gap changes by +198 meV when squeezed and by −197 meV when stretched, so dE/d ln V is −9.88 eV and dE/dP is 56.5 meV per GPa.", "The least direct gap changes by +185 meV when squeezed and by −183 meV when stretched, so its dE/d ln V is −9.20 eV and its dE/dP is 52.6 meV per GPa.", "The remaining notes are on the crystal's structure and ground state.", "The crystal's relaxation began in space group P-1 with 16 atoms in the primitive cell, and ended within 0.03 Å of the higher symmetry of space group C2/c."]}, "run_times": {"this_property": ["r²SCAN relaxation in a fixed cell, 9 runs (16 atoms, 245 k-points): from 11 s (1 step) to 26 s (5 steps) on 16 vCPUs (AMD EPYC), summing to 2.9 min.", "r²SCAN single point with band energies, 3 runs (16 atoms, bands at 94 k-points): from 7 s (72 k-points) to 8 s (64 k-points) on 16 vCPUs (AMD EPYC), summing to 23 s.", "Together these used 52 vCPU-minutes."]}}